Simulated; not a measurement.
{"formula": "TaTeSe", "space_group": "P2_1/m", "property": "optical response and colour of a metal", "method": {"name": "r²SCAN+rVV10", "program": "dft", "known_error": "In our tests on 21 metals, its reflectance near 633 nm missed the measured one by 4 percentage points in the median, but by 19 to 28 in copper, TiN and AuAl₂, and in an earlier test by 38 in VN."}, "notes": ["The spectrum is that of independent particles, without local fields or spin–orbit coupling. The free electrons' damping isn't calculated, but taken as 0.1 eV. The transitions between bands are smeared by 0.1 eV, and their lifetimes, which would smooth peaks and dips, are left out.", "A reflectance is a flat surface's at normal incidence, and the colour is that of its mirror reflection in daylight. They and ε are means over polarisations. The film is free-standing and has that mean ε, and the sunlight is AM1.5G. The sphere is far smaller than the wavelength, and a value for a range is a mean over photon energy. The dip is the lowest clear local minimum from 390 to 750 nm, and its place is only rough.", "Local fields would change ε most for light polarised perpendicular to its layers.", "The lowest plasmon is taken as the first energy at which ε₁ rises through zero with an ε₂ under 2, or under 5 if that zero is sharp. The strongest peak of energy loss can lie far higher. Over 8 eV ε₁ often grazes zero, so the plasmon can be many eV wide, and another zero could have counted. Its energy hasn't been tested against measurement."], "structure": {"cell": {"a": 6.218, "b": 3.598, "c": 6.709, "beta": 91.34}, "sites": [["Ta", "2e", 0.2332, 0.25, 0.0032], ["Te", "2e", 0.5903, 0.25, 0.2676], ["Se", "2e", 0.9085, 0.25, 0.7565]], "relaxed_in": "r²SCAN+rVV10", "starting_structure": "a calculated one from the Alexandria database"}, "values": {"unscreened_plasma_energy_of_free_electrons_eV": 3.67, "least_unscreened_plasma_energy_over_polarisations_eV": 2.02, "polarisation_of_plasmon_and_onset": "in the direction in which the crystal conducts best", "lowest_plasmon_eV": 19.6, "interband_onset_eV": null, "reflectance_percent": {"450 nm": 26, "550 nm": 30, "633 nm": 37, "650 nm": 39}, "permittivity_at_633_nm": {"ε1": 1.9, "ε2": 5.0}, "dip_in_reflectance": {"wavelength_nm": 440, "reflectance_percent": 25}, "interband_ε2": {"0.5 eV": 45, "0.75 eV": 17, "1 eV": 17, "1.25 eV": 13, "1.5 eV": 6.8, "2 eV": 4.8, "3 eV": 4.8, "5 eV": 10}, "colour_CIELAB": {"L*": 63, "a*": 3, "b*": 7, "C*": 8}, "sunlight_absorbed_by_an_opaque_piece_percent": 55, "daylight_through_a_10_nm_film_percent": 60, "width_of_hyperbolic_range_eV": 0.51, "absorption_of_a_small_sphere_in_water_um2_per_um3": {"400 to 700 nm": 19, "700 to 1350 nm": 7.8}, "mean_interband_ε2_from_800_to_2500_nm": 17}, "ground_state": {"method": "r²SCAN+rVV10", "program": "dft", "energy_above_hull_meV_per_atom": 47, "magnetic_order": "none"}, "notes_on_the_results": {"notes": ["The free electrons' plasma energy is 3.67 eV (4.4 along a, 4.1 along b and 2.0 along c). The plasmon is given for light polarised in the direction in which the crystal conducts best. That polarisation's ε₁ first rises through zero at 2.04 eV, but with an ε₂ of 6.0 that is too damped to count as a plasmon. The lowest zero that is sharp, or has little loss, is the plasmon at 19.60 eV.", "Up to 8 eV, the mean ε₂ of the transitions between bands has a local peak of 11 at 5.6 eV. For light polarised in the direction in which the crystal conducts best, the ε₂ of the transitions between bands is already over 1 at 0.3 eV, the lowest energy that is looked at, so no onset is given. A clear window, in which it stays under 1 just above the plasmon, is looked for only where the plasmon lies under 5 eV.", "At 633 nm, by axis, ε is −2.8 + 5.7i along b, −0.81 + 5.9i along a and 9.3 + 3.3i along c. Depending on the polarisation, the reflectance runs from 27 to 47%, a contrast of 19 points by the unrounded values.", "Between 0.5 and 5 eV, a small sphere of it in water absorbs with its most prominent peak at 1.95 eV, where its cross-section for each volume is 23 μm² per μm³ and ε is −2.9 + 5.7i for the polarisation that absorbs most. By 5 eV that cross-section has risen further, to 35. The sphere's plasmon needs ε₁ near −3.5 and a small ε₂.", "From 1.16 eV to 1.67 eV the crystal is hyperbolic: ε₁ is negative for one polarisation and positive for another, and in both larger in size than ε₂. The loss matters least at 1.44 eV, where ε is −12 + 9.1i along a and 7.8 + 3.2i along c. Its lower end is set by the negative ε₁, and just beyond it ε is −20 + 20i along a. Its upper end is set by the negative ε₁, and just beyond it ε is −7.3 + 7.3i along b."]}, "run_times": {"this_property": ["r²SCAN+rVV10 single point with independent-particle optics (6 atoms, 400 k-points, 200-point k-mesh for the optics, 98 bands, k·p interpolation between the k-points): 67 s on 4 vCPUs (AMD EPYC)."]}}